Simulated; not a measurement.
{"formula": "RbK3Ru2O8", "space_group": "P-3m1", "property": "orbital make-up of the electronic states", "method": {"name": "r²SCAN, with Löwdin's projections of the states", "program": "our DFT code", "known_error": "In our tests on 61 crystals, our DFT code and VASP agreed within 0.05 eV on a centre and 1 point on a share nine times in ten, but another choice of orbitals often changes a share by 10 to 60% of itself, and typically moves a centre by 0.1 eV, or by 0.3 for an early metal's d and 0.7 for a metal's p."}, "notes": ["Our DFT code projects the states on free atoms' orbitals, made orthogonal by Löwdin's method, and our own script averages over energy, so counts and shares are approximate.", "A shell's centre is the mean energy of the middle 80% of its filled states, over all its element's atoms, and its marks are the means around their 10% and 90% points. Its count includes its share of the bonds, so a formally empty shell has one too.", "What a shell has below the lowest energy that is counted, as in the 2s bands of N, O and F, is left out, so its count can be short.", "Energies are from the valence-band top, and states are counted down to −12 eV, or −17 for Rb 4p and K 3p. A shell may have gaps between its marks, so its centre is a mean and needn't be a level. Weight in a distant band can pull a mark far out, and the centre too.", "The shares of the highest filled and the lowest empty state are means over any states that are degenerate with them. Those within 0.3 eV can differ, since a flatter band nearby can outweigh that state.", "The rest of the states lies in shells that aren't named, such as most elements' outer s, or in no orbital, as between the atoms. Most metals' empty p shells aren't projected on, so their neighbours' counts and shares take in part of that weight.", "These states are calculated without spin–orbit coupling, which would split Rb 4p.", "The remaining notes are on the crystal's structure and ground state.", "r²SCAN can choose the wrong magnetic order, or give one to a crystal that really has none."], "caution": "The crystal's structure or ground state is in some doubt; see the notes after the results.", "structure": {"cell": {"a": 6.15, "c": 8.33}, "sites": [["Rb", "1a", 0, 0, 0], ["K", "1b", 0, 0, 0.5], ["K", "2d", "1/3", "2/3", 0.1804], ["Ru", "2d", "1/3", "2/3", 0.6891], ["O", "2d", "1/3", "2/3", 0.4795], ["O", "6i", 0.1793, 0.8207, 0.7707]], "relaxed_in": "r²SCAN", "starting_structure": "a calculated one from the Alexandria database"}, "values": {"filled_shells": {"Rb 4p": {"electrons_per_atom": 5.9, "centre_eV": -10.37, "lower_mark_eV": -10.4, "upper_mark_eV": -9.5}, "K 3p": {"electrons_per_atom": 6.0, "centre_eV": -13.71, "lower_mark_eV": -13.9, "upper_mark_eV": -13.2}, "Ru 4d": {"electrons_per_atom": 5.4, "centre_eV": -5.77, "lower_mark_eV": -6.6, "upper_mark_eV": -1.3}, "O 2p": {"electrons_per_atom": 4.8, "centre_eV": -3.73, "lower_mark_eV": -6.3, "upper_mark_eV": -1.8}}, "shares_within_0.3_eV_of_the_valence_band_top_percent": {"O 2p": 58, "Ru 4d": 38, "the rest": 5}, "shares_within_0.3_eV_of_the_conduction_band_bottom_percent": {"Ru 4d": 48, "O 2p": 46, "the rest": 6}, "shares_of_the_highest_filled_state_percent": {"O 2p": 59, "Ru 4d": 38, "the rest": 3}, "shares_of_the_lowest_empty_state_percent": {"Ru 4d": 48, "O 2p": 43, "the rest": 8}}, "ground_state": {"method": "r²SCAN", "program": "our DFT code", "energy_above_hull_meV_per_atom": 67, "magnetic_order": "antiferromagnetic"}, "notes_on_the_results": {"notes": ["The highest energy at which Rb 4p holds most of the states is −10.24 eV, and the next band begins 3.55 eV above that. The highest energy at which K 3p holds most of the states is −13.19 eV, and the next band begins 2.75 eV above that.", "The remaining notes are on the crystal's structure and ground state.", "Without a U, the gap in r²SCAN of a compound with moments on an open d shell can be several times too narrow.", "The ground state leaves out spin–orbit coupling, which is strong on Ru, and can change or remove the moments, and with them the order and any gap."]}, "run_times": {"this_property": ["Our DFT code, r²SCAN single point with density of states (28 atoms, 5×5×5 k-mesh, 11×11×11 k-mesh for the density of states, spin-polarised): 6.0 min on 16 vCPUs (Intel Xeon)."]}}